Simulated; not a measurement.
{"material": "amorphous Si₈₃P₁₇ oxide", "nominal_atomic_percent": {"O": 67.59, "P": 5.51, "Si": 26.9}, "how_its_cells_were_made": "The learned potential PET-MAD-S 1.6 cooled 6 melts of about 101 atoms (starting temperature 4400 to 4500 K) at 98 to 99 K/ps, with its pressure corrected to DFT's, to 45% of their starting temperature, and then to 300 K in a few ps. VASP, in r²SCAN+rVV10 without spin, then relaxed each glass's atoms and volume at 0 K. Springs kept the hot anions from pairing. So fast a quench leaves more disorder than a real glass has, and the composition may really crystallise or unmix.", "cell": "Number 1 of 6. One cell's values scatter about the glass's.", "atoms_in_the_cell": {"O": 69, "P": 6, "Si": 27}, "structure": {"method": "A learned potential's quench, last relaxed in r²SCAN+rVV10 by our DFT code.", "cubic_cell_side_angstrom": 11.182, "positions_angstrom": {"O": [[4.69, 8.23, 4.8], [9.45, 0.27, 2.83], [0.7, 11.09, 10.01], [9.84, 8.86, 2.45], [4.9, 5.57, 4.87], [2.41, 6.03, 0.72], [6.64, 8.07, 8.87], [6.82, 9.38, 6.66], [7.88, 5.47, 6.94], [9.56, 11.18, 0.3], [4.21, 10.66, 5.89], [2.64, 11.04, 8.09], [8.42, 9.7, 4.5], [9.73, 9.3, 9.15], [7.3, 1.52, 3.81], [0.8, 8.0, 8.87], [8.15, 6.05, 4.38], [1.26, 4.12, 5.65], [8.38, 3.79, 3.26], [10.53, 7.96, 11.16], [0.41, 7.72, 4.49], [8.92, 7.81, 6.24], [1.3, 6.53, 6.88], [9.48, 0.93, 8.91], [1.77, 2.11, 9.2], [0.59, 9.96, 1.14], [0.15, 5.37, 10.75], [3.29, 0.43, 10.57], [4.76, 1.34, 7.63], [4.64, 6.73, 2.52], [3.95, 2.95, 10.36], [0.98, 9.01, 6.61], [7.28, 3.49, 5.4], [3.07, 8.11, 7.71], [8.31, 5.54, 10.96], [4.98, 10.34, 3.35], [6.01, 3.71, 7.66], [9.21, 10.39, 6.9], [3.43, 3.62, 7.82], [0.11, 4.55, 8.07], [0.51, 1.36, 1.04], [10.26, 5.53, 5.85], [6.01, 6.52, 0.34], [9.71, 3.58, 9.75], [7.4, 2.31, 9.86], [7.26, 5.64, 2.15], [1.43, 3.7, 0.76], [3.18, 4.03, 3.69], [0.85, 5.24, 3.36], [2.67, 6.79, 4.09], [2.22, 4.73, 9.77], [2.44, 9.59, 4.37], [4.57, 2.97, 5.58], [6.41, 4.01, 0.48], [8.52, 2.94, 7.56], [0.97, 7.58, 2.04], [11.05, 10.22, 4.48], [5.08, 10.03, 8.32], [5.55, 1.52, 0.49], [6.69, 8.3, 2.51], [3.1, 1.89, 1.54], [7.16, 10.73, 1.63], [9.78, 5.76, 2.41], [9.87, 6.5, 9.02], [5.04, 9.05, 1.02], [7.42, 10.51, 8.81], [1.13, 2.67, 3.24], [8.05, 1.96, 1.15], [5.84, 3.57, 3.41]], "P": [[6.48, 9.36, 8.23], [8.54, 5.37, 3.03], [1.64, 7.92, 7.55], [1.62, 5.05, 0.01], [7.09, 5.42, 0.56], [7.19, 2.96, 3.96]], "Si": [[2.09, 0.53, 9.46], [10.47, 7.93, 9.56], [0.02, 0.02, 0.31], [8.34, 9.31, 6.05], [4.14, 11.03, 7.45], [5.57, 7.57, 1.53], [1.21, 6.8, 3.41], [4.26, 6.85, 4.09], [4.07, 9.72, 4.59], [7.42, 3.93, 6.95], [1.59, 4.01, 4.05], [6.85, 2.44, 0.18], [0.45, 5.17, 6.62], [10.45, 5.0, 9.41], [8.52, 0.44, 1.52], [4.61, 4.05, 4.4], [4.7, 2.88, 7.18], [6.0, 9.77, 2.19], [8.81, 2.42, 9.06], [9.03, 10.61, 8.5], [11.04, 8.53, 1.39], [8.83, 6.25, 5.89], [2.83, 3.34, 9.27], [0.98, 9.16, 4.97], [9.71, 10.04, 3.57], [3.98, 1.67, 0.18], [1.55, 2.38, 1.7]]}}, "density": {"method": "The volume that VASP's r²SCAN+rVV10 gave after the learned potential's quench.", "known_error": "It was 4% from the measured density (root mean square) in 45 oxide glasses and dense films.", "g_per_cm3": 2.43}, "thermal_conductivity": {"method": "Calculated by the harmonic theory of Allen and Feldman, in r²SCAN+rVV10 without spin, by our plane-wave PAW DFT code. That relaxed the cell's atoms again at its volume, to 0.003 eV/Å, and found its force constants by perturbation theory, at 500 eV and Γ. They were interpolated to 4×4×4 wavevectors, with the long-ranged forces of the Born charges. A mode's diffusivity sums its couplings to the others by the heat flux, and we gave that sum's delta function a Gaussian's standard deviation of 1.5 meV, which is four spacings of the lower half of the modes. The modes have Bose–Einstein statistics, and the structure is frozen at every temperature. Anharmonicity, the long free paths of sound waves, any electrons' heat and a film's interfaces are left out.", "known_error": "It usually reads low, and it failed its check on films. For about 55 bulk oxide glasses at room temperature, it gave a median 0.8 of the measured value, and 0.65 to 1.1 for eight in ten. About a quarter of those were measured as diffusivities, which we multiplied by our own heat capacities. For 19 oxide and nitride films the median was 0.8 too, but that range was 0.5 to 1.6, and it predicted the changes between one laboratory's films no better than assuming none. In–Zn and In–Ga–Zn oxides read 0.45 to 0.75, and no oxide of Hf or Zr could be checked. Other temperatures are nearly unchecked, and the cold values can be much lower still, as Si₃N₄'s was at 100 K.", "at_300_k_w_per_m_k": 0.799, "along_x_y_and_z_at_300_k_w_per_m_k": [0.778, 0.827, 0.792], "by_temperature_w_per_m_k": {"100 K": 0.37, "150 K": 0.529, "200 K": 0.645, "250 K": 0.732, "300 K": 0.799, "400 K": 0.894, "500 K": 0.955, "600 K": 0.996}}, "dielectric_response": {"method": "Perturbation theory in r²SCAN+rVV10 by our DFT code, on a shifted 2×2×2 mesh, with the ions' part from the harmonic modes at Γ. One soft mode can dominate that part in a cell.", "known_error": "These weren't themselves checked against measurements. In 356 oxide cells both constants were a median 2% above those of a method in VASP, whose static constant erred by about 25% against measured oxides. That one was 1.6 to 1.8 times too high for five of nine films with much La or Zr, and only 0.4 to 0.6 of the four highest measured constants, those of Nb₂O₅, SrTa₂O₆, LaLuO₃ and a bismuth borate.", "electronic_dielectric_constant": 2.27, "static_dielectric_constant": 4.17, "mean_born_charges_e": {"O": -1.57, "P": 3.36, "Si": 3.26}}, "run_times": ["r²SCAN+rVV10 relaxation, perturbation theory with a field and Allen–Feldman sums in our DFT code (102 atoms): 429 s on 16 vCPUs (AMD EPYC)."]}